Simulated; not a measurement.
{"formula": "ZnIn2TeSe3", "space_group": "P1", "property": "point defect", "of": {"defect": "Se on Te's site"}, "method": {"name": "r²SCAN+rVV10 supercell at one k-point, searched from several starting structures in PBEsol, corrected for its size, and set against HSE06's band edges", "program": "VASP 6.6.1, with our DFT code for the band edges and the permittivity, and pydefect 0.10.1 for the correction"}, "notes": ["Charges from +2 to −2 were calculated, in a supercell of 49 atoms whose images lie 11.0 Å apart. There, at one mean-value k-point, away from Γ, VASP relaxed 18 defect structures with PBEsol, and then, with r²SCAN+rVV10, the best at each charge that the defect held. A relaxation stops, often at its first step in the second functional, once it is predicted to gain under 4 meV more in the first or 8 meV in the second, and that gain is counted. One that runs out of steps may have up to 50 meV left. The size correction (after Kumagai and Oba) uses a static permittivity of 10.3 to 11.1 by axis.", "An electron that might trap itself beside it wasn't sought. Only the nearest neighbours are listed, so longer bonds may be left out.", "The remaining notes are on the crystal's structure and ground state.", "The gap in r²SCAN+rVV10 is typically 20 to 30% too narrow, by our tests."], "caution": "Some of these results are doubtful; see the notes after them.", "structure": {"cell": {"a": 5.817, "b": 5.836, "c": 7.105, "alpha": 113.3, "beta": 113.18, "gamma": 90.82}, "sites": [["Zn", "1a", 0, 0, 0], ["In", "1a", 0.2588, 0.7745, 0.5139], ["In", "1a", 0.4881, 0.5154, 0.0026], ["Te", "1a", 0.8619, 0.3536, 0.2822], ["Se", "1a", 0.0892, 0.1414, 0.7466], ["Se", "1a", 0.385, 0.9214, 0.26], ["Se", "1a", 0.6464, 0.6243, 0.7455]], "relaxed_in": "r²SCAN+rVV10", "starting_structure": "a calculated one from the Open Quantum Materials Database"}, "values": {"host_band_gap_eV": 1.66, "stable_charges": [0], "transition_levels": [], "formation_energy_with_fermi_level_at_valence_band_top_eV": {"0": -0.02}, "formation_energy_with_fermi_level_in_mid_gap_eV": -0.02, "growth_for_these_energies": {"favours_the_defect": "most", "chemical_potentials_from_elements_at_0_K_eV": {"Se": -0.46, "Te": 0.0}, "in_equilibrium_with": ["the phases into which the crystal would decompose, in its place", "solid ZnIn₂Se₄ from the Materials Project", "solid ZnIn₂Te₄ from the Materials Project"]}}, "ground_state": {"method": "r²SCAN+rVV10", "program": "our DFT code", "energy_above_hull_meV_per_atom": 9, "magnetic_order": "none"}, "notes_on_the_results": {"notes": ["Aligned by the mean electrostatic potential, HSE06's valence-band top lies 0.23 eV below r²SCAN+rVV10's, and its conduction-band bottom 0.20 eV above r²SCAN+rVV10's, whose gap is 1.23 eV with the supercell's settings. These values leave out spin–orbit coupling, which narrows the ground state's gap by 0.10 eV. Unless it is said below, a deep level stays put while those edges move, so its depth changes by that edge's shift.", "The defect is neutral at every Fermi level, with no level in the gap.", "At a charge of 0, it has 1 Zn at 2.48 Å and 2 In at 2.62 Å, where Te had 1 Zn at 2.64 Å and 2 In at 2.78 Å.", "These energies put the crystal 9 meV per atom above its competing phases of other formulas, which is within the functional's error, so it is taken as level with them, which narrows the chemical potentials' range or fixes them.", "With the Fermi level at the valence-band top, the formation energy is 1.60 eV at a charge of +2 and 4.92 eV at −2. By these runs those charges are never stable, and in a larger cell the defect may not keep them.", "When neutral it costs about nothing, so it mixes freely with the host."], "on_the_method": {"known_error": "This sort of defect wasn't checked systematically, but donors' levels deeper than 0.1 eV were 0.4 eV from measured ones on average, and anion vacancies' 0.6 eV; formation energies were 0.5 eV off for Schottky and Frenkel pairs, nearly all in halides, and a like calculation of neutral oxygen vacancies was 0.8 eV off."}}, "run_times": {"this_property": ["Our DFT code, r²SCAN single point (7 atoms, 4×4×4 k-mesh): 17 s on 4 vCPUs (AMD EPYC).", "Our DFT code, r²SCAN single point (7 atoms, 240 k-points): 18 s on 16 vCPUs (AMD EPYC).", "Our DFT code, r²SCAN single point with band energies (7 atoms, 4×4×4 k-mesh, bands at 196 k-points): 18 s on 16 vCPUs (AMD EPYC).", "Our DFT code, r²SCAN single point with band energies (7 atoms, 4×4×4 k-mesh, bands at 7 k-points): 17 s on 4 vCPUs (AMD EPYC).", "Our DFT code, HSE06 single point with band energies (7 atoms, 100 k-points, bands at 2 k-points): 4.0 min on 16 vCPUs (AMD EPYC).", "Our DFT code, r²SCAN single point with band energies (7 atoms, 100 k-points, bands at 4 k-points): 18 s on 4 vCPUs (AMD EPYC).", "Our DFT code, r²SCAN DFPT Γ-point phonons, permittivity and Born charges with their ground state (7 atoms, 150 k-points, 648-point k-mesh for the density and further k-points of its own for the field's response): 4.7 min on 16 vCPUs (AMD EPYC).", "pydefect, finite-size charge corrections, 20 runs: 2 to 4 s each on 4 vCPUs, summing to 51 s.", "Its runs, timed or not, include those on the perfect crystal, and any on an element, but not those behind its hull of competing phases."]}}